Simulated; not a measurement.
{"formula": "TlPt2Se3", "space_group": "P-3m1", "property": "self-trapping of a carrier as a small polaron", "of": {"carrier": "hole"}, "method": {"name": "r²SCAN supercell at one k-point, searched from several distortions in PBEsol, with the carrier's self-interaction avoided by taking its energy from an orbital of the distorted, neutral cell and its forces from a run with a twentieth of it", "program": "VASP 6.6.1, with our DFT code for the permittivities", "known_error": "In 34 cases in oxides and halides, of which only three were free holes, it agreed with measurement on whether a carrier traps itself."}, "notes": ["A starting distortion around a single atom was calculated for Pt, Se and Tl. Much of the valence-band top lies on Pt.", "The values leave out spin–orbit coupling."], "caution": "The crystal's structure or ground state is in some doubt; see the notes after the results.", "structure": {"cell": {"a": 7.465, "c": 6.019}, "sites": [["Tl", "2d", "1/3", "2/3", 0.3448], ["Pt", "1a", 0, 0, 0], ["Pt", "3e", 0.5, 0, 0], ["Se", "6i", 0.1695, 0.8305, 0.7916]], "relaxed_in": "r²SCAN", "starting_structure": "a calculated one from the Materials Project"}, "values": {"trapping_energy_eV": 0.0}, "ground_state": {"method": "r²SCAN", "program": "our DFT code", "energy_above_hull_meV_per_atom": 0, "magnetic_order": "none"}, "notes_on_the_results": {"notes": ["The supercell has 48 atoms, and its images lie 9.6 Å apart. In that cell, at one mean-value k-point, away from Γ, VASP relaxed four starting distortions with PBEsol, in which none bound the hole, and then the likeliest of them with r²SCAN. In r²SCAN, at that k-point, the undistorted cell's highest filled orbital is 47% on Pt, 36% on Se and 17% on Tl, counting only what lies within spheres about the atoms.", "No self-trapped hole was found. From the likeliest starting structure it spread too far to count as localised in both functionals, even when the forces that it exerts on the atoms were artificially increased. So the trapping energy is given as 0. A large polaron, wider than the cell, isn't ruled out.", "The remaining notes are on the crystal's structure and ground state.", "Without spin–orbit coupling, a narrow gap in r²SCAN of a compound of Sb, Te, Hg or Tl can be too wide as well as too narrow."]}, "run_times": {"this_property": ["Our DFT code, r²SCAN single point, 2 runs (12 atoms): 5 s (36 k-points) and 16 s (150 k-points) on 4 vCPUs.", "Our DFT code, r²SCAN DFPT Γ-point phonons, permittivity and Born charges with their ground state (12 atoms, 5×5×5 k-mesh, 175-point k-mesh for the density and further k-points of its own for the field's response): 99 s on 16 vCPUs (AMD EPYC)."]}}